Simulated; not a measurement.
{"formula": "RbK2UTe4", "space_group": "P2/m", "property": "relaxed structure and formation energy", "method": {"name": "r²SCAN+rVV10", "program": "dft", "known_error": "On compounds of Pa to Cm in our tests, with or without rVV10, it missed over 50 measured formation enthalpies by 0.07 to 0.08 eV per atom and 147 volumes by 2.2% on average. Its competing phases and elements may have used any of our builds. Put on one zero, their energies agreed within 0.13 meV per atom in nine of ten, but about one magnetic run in fifty ended in another state."}, "notes": ["A learned potential took the relaxation's first steps, and DFT finished it. No distortion of lower symmetry was looked for, except any that an order of spins or orbitals brings, so the crystal may be unstable against one.", "The values with spin–orbit coupling rest on a further run, with no atom moved and the spins started along c. All the others leave it out. With Pa to Cm we haven't tested the coupling's effect on the formation energy against measurement, and it can differ much between functionals and between programs.", "The hull is built from a list of measured and predicted phases of these elements, in the same method. Most of those were relaxed by a learned potential and then loosely by DFT, which in a few left the potential's cell as it was.", "In our tests the cohesive energies of Th to Cm missed by up to 1 eV per atom.", "A label such as K1 counts that element's sites, in the structure's order.", "The formation energy is relative to bcc Rb, bcc K, α-U and trigonal Te.", "Our list of phases has no other structure of this formula, so none was compared.", "A partly filled 5f shell has several states in r²SCAN, and a calculation can end in one that is up to 0.1 eV per atom above the lowest, with another gap and another ranking of the magnetic orders.", "The moments on uranium are the spins alone, without the orbital moment, which opposes the spin and is usually as large or larger. The real moments on uranium, and their order, may be quite different, or they may vanish.", "Uranium has no stable isotope, so this crystal is radioactive.", "Its gap is called direct or indirect in the zone of the magnetic cell, which is twice as large as the crystal's primitive cell and folds its bands.", "r²SCAN+rVV10 can choose the wrong magnetic order, or give one to a crystal that really has none."], "caution": "Some of these results are doubtful; see the notes after them.", "values": {"formation_energy_eV_per_atom": -1.097, "energy_above_hull_meV_per_atom": 82, "cohesive_energy_eV_per_atom": 3.43, "band_gap_eV": 0.3, "gap_is_direct": false, "least_direct_gap_eV": 0.45, "density_g_per_cm3": 4.77, "volume_Å3_per_atom": 39.69, "magnetic_order": "antiferromagnetic", "kind_of_order_is_decided_in_this_method": true, "net_moment_μB_per_formula_unit": 0.0, "formation_energy_with_spin_orbit_eV_per_atom": -1.111, "band_gap_with_spin_orbit_eV": 0.25, "dimensions_of_bonding": 3, "is_polar": false, "nearest_neighbours_Å": {"U–Te": 2.92, "K–Te": 3.39, "Rb–Te": 3.5}, "neighbours": {"Rb": "6 Te (4 at 3.50 and 2 at 3.52 Å) [RbTe₆ octahedron, angles 75 to 105°]", "K1": "6 Te (4 at 3.74 and 2 at 3.95 Å) [KTe₆ octahedron, angles 77 to 103°]", "K2": "6 Te (4 at 3.39 and 2 at 3.41 Å) [KTe₆ octahedron, angles 77 to 103°]", "U": "6 Te (2 at 2.92 and 4 at 3.10 Å) [UTe₆ octahedron, angles 83 to 97°]", "Te1": "2 U at 3.10 Å, 3 K (1 at 3.41 and 2 at 3.74 Å) and 1 Rb at 3.52 Å", "Te2": "1 U at 2.92 Å, 3 K (2 at 3.39 and 1 at 3.95 Å) and 2 Rb at 3.50 Å"}, "lowest_mixture_of_other_formulas": [{"formula": "K2UTe3", "space_group": "C2/m", "share_of_atoms": 0.75, "formation_energy_eV_per_atom": -1.228, "structure_is_from": "the Materials Project"}, {"formula": "Rb2Te2", "space_group": "Pbam", "share_of_atoms": 0.25, "formation_energy_eV_per_atom": -1.033, "structure_is_from": "the Materials Project"}], "energy_above_that_mixture_meV_per_atom": 82}, "structure": {"cell": {"a": 8.341, "b": 4.654, "c": 8.612, "beta": 108.21}, "sites": [["Rb", "1a", 0, 0, 0], ["K", "1e", 0.5, 0.5, 0], ["K", "1g", 0.5, 0, 0.5], ["U", "1f", 0, 0.5, 0.5], ["Te", "2m", 0.2086, 0, 0.7026], ["Te", "2n", 0.219, 0.5, 0.2936]], "relaxed_in": "r²SCAN+rVV10", "before_relaxation": {"source": "a calculated one from the Alexandria database", "space_group": "P2/m", "cell": {"a": 8.519, "b": 4.684, "c": 8.752, "beta": 108.74}, "sites": [["Rb", "1a", 0, 0, 0], ["K", "1e", 0.5, 0.5, 0], ["K", "1g", 0.5, 0, 0.5], ["U", "1f", 0, 0.5, 0.5], ["Te", "2m", 0.2049, 0, 0.7], ["Te", "2n", 0.2138, 0.5, 0.2981]]}}, "notes_on_the_results": {"notes": ["Through its 6 Te, U shares edges with 2 U. That count leaves out Rb and K.", "Spin–orbit coupling changes the gap by at most a third, and on average narrows the direct gaps by under a third of the least one, so the bands are taken not to be inverted by it.", "In r²SCAN+rVV10, a gap as narrow as this crystal's is often half the real one, or less."]}, "run_times": {"relaxation_and_ground_state": ["The learned potential PET-OMat, first guess at the structure, which DFT may not use (8 atoms): 7 s on 4 vCPUs (AMD EPYC).", "r²SCAN+rVV10 single point, 2 runs (8 atoms): 19 s (32 k-points, spin-polarised) and 43 s (96 k-points, light settings) on 4 vCPUs (Intel Xeon).", "r²SCAN+rVV10 single point, 12 runs (spin-polarised, light settings): from 12 s (16 atoms, 60 k-points) to 30 s (16 atoms, 48 k-points) on 16 vCPUs, summing to 3.8 min.", "r²SCAN+rVV10 relaxation, 4 runs (spin-polarised): from 2.8 min (8 atoms, 120 k-points, 8 steps) to 8.6 min (16 atoms, 144 k-points, 4 steps) on 16 vCPUs (Intel Xeon), summing to 21 min.", "r²SCAN+rVV10 single point with band energies, 3 runs (16 atoms, spin-polarised): from 27 s (3×3×3 k-mesh, bands at 13 k-points) to 81 s (144 k-points, bands at 86 k-points) on 16 vCPUs (Intel Xeon), summing to 3.0 min.", "r²SCAN+rVV10+SOC single point with band energies, 2 runs (16 atoms, 3×3×3 k-mesh): 57 s (with a search for the band edges over many further k-points) and 79 s (bands at 13 k-points) on 16 vCPUs (Intel Xeon).", "Together these used 8.1 vCPU-hours."]}}